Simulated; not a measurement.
{"formula": "Am2O2I", "space_group": "C2/m", "property": "Bader charges", "method": {"name": "r²SCAN, with Bader's analysis of the density", "program": "our DFT code", "known_error": "In our tests on over 100 crystals, our DFT code's and VASP's mean charges of an element differed by 0.01 e in the median, and by about 0.3 e at most, in perchlorates, where our DFT code's match a calculation with all the electrons."}, "notes": ["Sites are numbered by element in the order of the structure's list, and are given only where an element's atoms differ by 0.05 e or more.", "A Bader charge is not an oxidation state: in a salt it's usually smaller, and in an alloy it also counts how the atoms share the space.", "Our own script averages the atoms' charges, and gives any maximum of the density on a bond between two like atoms of a non-metal or metalloid to those atoms.", "Electrons between the atoms, as in an electride, count as an atom's unless the density has a maximum there.", "The values leave out spin–orbit coupling.", "The remaining notes are on the crystal's structure and ground state.", "Nearly all the compounds of Am from which the hull is built are copies of like elements' compounds, so a missing competing phase is likelier than usual.", "A partly filled 5f shell has several states in r²SCAN, and a calculation can end in one that is up to 0.1 eV per atom above the lowest, with another gap and another ranking of the magnetic orders. In our tests, r²SCAN's volumes for metals with moments on americium ran from 4 to 15% too large. In our tests against measurement, r²SCAN bound trivalent americium too weakly, by about 0.8 eV for each Am atom, and tetravalent by 0.4. So it can make americium divalent where it really isn't.", "The ground state's moments on americium are the spins alone, without the orbital moments that spin–orbit coupling brings. In trivalent americium, the usual kind, the orbital moment cancels the spin, so americium may really have no moment.", "DFT can miss strong correlation in the 5f bands of americium, so the real states at the Fermi level may be quite different.", "Without a U, r²SCAN can turn an insulating oxide or halide with moments into a metal.", "r²SCAN can give a metal moments that are too large, or that the real one lacks, and can choose the wrong order."], "caution": "The crystal's structure or ground state is in some doubt; see the notes after the results.", "structure": {"cell": {"a": 12.848, "b": 4.035, "c": 9.898, "beta": 118.47}, "sites": [["Am", "4i", 0.0191, 0, 0.2825], ["Am", "4i", 0.3411, 0, 0.9403], ["O", "4i", 0.1558, 0, 0.9388], ["O", "4i", 0.4674, 0, 0.8305], ["I", "4i", 0.3274, 0, 0.3773]], "relaxed_in": "r²SCAN", "starting_structure": "a guess, made by putting other elements into another crystal's structure, with its cell estimated from like compounds, by learned potentials and a fit to DFT's volumes"}, "values": {"mean_charges_e": {"Am": 1.73, "O": -1.35, "I": -0.77}, "charges_of_unlike_sites_e": {"Am1": 1.63, "Am2": 1.84}, "mean_basin_volumes_Å3": {"Am": 21.3, "O": 14.0, "I": 42.1}}, "ground_state": {"method": "r²SCAN", "program": "our DFT code", "energy_above_hull_meV_per_atom": 0, "magnetic_order": "ferromagnetic"}, "notes_on_the_results": {"notes": ["The remaining notes are on the crystal's structure and ground state.", "Spin–orbit coupling takes the ground state's density of states at the Fermi level from 0.41 to 0.94 per eV per atom. So large a change may come from a sharp peak, and is then unreliable."]}, "run_times": {"this_property": ["Our DFT code, r²SCAN single point with Bader charges (10 atoms, 450 k-points, spin-polarised): 49 s on 16 vCPUs (AMD EPYC)."]}}